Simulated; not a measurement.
{"step": "WOI* → WI* + O*", "face": "W(110)", "about": "Part of a network of reactions for the thermal atomic layer deposition of W on itself. The slab was cut from the crystal at rev-vdW-DF2's lattice (a = 3.172 Å), and is 6.7 Å thick, with its lowest 50% of atoms held. In rev-vdW-DF2's tests of this slab with Cl, CO and an adatom, a finer k-mesh than the energies' moved an energy of adsorption by up to 0.04 eV (2.1%), a wider cell (where the site was the same) by 0.010 eV (0.5%), and more held layers by 0.02 eV (0.8%), where the percentages are of those energies' mean size.", "method": "Plane-wave PAW DFT in our DFT code. rev-vdW-DF2 made the structures and vibrations, from starts that learned potentials proposed, and r²SCAN+rVV10, optB88-vdW and RPBE are single points on those structures. optB88-vdW is close kin to rev-vdW-DF2, so their agreement shows little, and RPBE has no dispersion, so it binds large fragments too weakly. A star marks what is adsorbed. Each fragment is alone in its cell on a clean face, where a film that grows is crowded and rough. Energies are electronic, with no zero-point energy unless they say so. The slab is W64, with its lowest 32 atoms held, in a cell of 1.14 nm² by 25 Å, with a dipole correction. Its k-mesh is 3×3 for structures and 3×3 for energies, which are extrapolated from a Gaussian smearing of 0.2 eV. Each energy had a search for lower electronic states. rev-vdW-DF2's also tested for a magnet, and the other methods have spin only where it found one. Wavenumbers are with the slab held still, so by the reduced mass the stretch of a bond to one of its atoms is too low, by up to about half where that atom is much the lighter. Reactants and products are each at their lowest found, and apart, from runs that aren't among those timed here. Atoms count as bonded within 1.22 times the sum of their covalent radii plus 0.1 Å, and hollows of different stacking aren't told apart.", "search": "The learned potential PET-MAD began 18 scans and 40 guesses with the bonds half made, and refined the lowest, which it also tried at 24 other places. Another learned potential climbed from 32 copies of the lowest tops. DFT tried 2 of the lowest paths, and a lower one may exist. Moves between sites and conformers are taken to be faster than the step. One calculator jumped between all these structures, which is the likely cause of any warning on its trajectory's energy.", "known_errors": ["Against 15 barriers of small molecules on Ru, Rh, Ir and NiAl, derived from measurements (three are those of functionals that match molecular beams, one of them RPBE), the mean absolute error was 0.41 eV (46% of the mean size) in rev-vdW-DF2, 0.50 (55%) in r²SCAN+rVV10, 0.35 (39%) in optB88-vdW and 0.16 (18%) in RPBE. On average rev-vdW-DF2 put the 7 from the gas 0.56 eV (77%) too low, the 5 splittings on the surface 0.29 eV (31%) too low and the 3 recombinations 0.28 eV (22%) too high. In rev-vdW-DF2, 29 differences between them of over 0.2 eV (0.87 on average) were 58% off, and 86% had the right sign. So rev-vdW-DF2 missed our pass mark (0.2 eV and 25%, with differences under 50% off and 85% right in sign). RPBE met it. Trends between faces are barely tested. No measured case had a halogen, a precursor or a large ligand, or was on Mo or a silicide.", "In all 26 whole reactions that were checked against tabulated enthalpies (of metal halides, carbonyls and RuO₄), all four methods put the way from the gaseous precursor to the film too far uphill, by a mean 1.6 to 1.9 eV a molecule (47% to 57% of the mean size). Their spread doesn't show this error, and how it's shared among the steps is unknown.", "A random 162 steps were searched again on PET-MAD alone, about three times as hard and from another seed. In rev-vdW-DF2 its top was over 0.1 eV lower (about 14% of a typical barrier) in 24, and that much higher in 11. Only 10 of the lower ones were converged saddles that lead to the products, and those were at most 0.5 eV lower.", "As a test of the program alone, VASP made r²SCAN+rVV10 single points on the same structures for 1099 steps of smaller fragments without spin. Its barriers differed from our DFT code's by a mean 0.004 eV (0.6% of their mean size), and by at most 0.03."], "outcome": "The top is a saddle that was converged on DFT's forces, with a negative curvature along its mode. DFT relaxations from its two sides gave the structures before and after it. Those could stop at 0.05 eV/Å, so either may be a shelf and no true minimum.", "top_above_the_reactants_eV": {"rev-vdW-DF2": 0.81, "r²SCAN+rVV10": 0.73, "optB88-vdW": 0.86, "RPBE": 1.06, "range": "0.33 eV, 38% of their mean size (0.13 eV without RPBE)"}, "reaction_energy_eV": {"rev-vdW-DF2": 0.26, "r²SCAN+rVV10": 0.13, "optB88-vdW": 0.25, "RPBE": 0.1, "range": "0.16 eV, 86% of their mean size (0.13 eV without RPBE)", "signs": "agree"}, "rates": {"about": "By transition-state theory, at kT/h over the highest in free energy of the top and the two sides, with no tunnelling, diffusion or count of equivalent paths. Where two fragments meet, a constant is per site, and is to be multiplied by both coverages. The adsorbate's atoms vibrate harmonically on a rigid slab, with imaginary modes and those under 50 cm⁻¹ raised to that, which understates the entropy of what is loosely bound.", "°C": [200, 300, 400], "forward": {"rev-vdW-DF2_zero_point_change_to_the_top_eV": -0.02, "rev-vdW-DF2_prefactor_over_the_top_at_300_°C_per_s": "2.0e+12", "log10_rate_constant_per_s": {"rev-vdW-DF2": [3.9, 5.4, 6.4], "r²SCAN+rVV10": [4.8, 6.1, 7.0], "optB88-vdW": [3.3, 4.9, 6.0], "RPBE": [1.2, 3.1, 4.5], "range": [3.6, 3.0, 2.5], "range_without_RPBE": [1.5, 1.2, 1.0]}}, "backward": {"rev-vdW-DF2_zero_point_change_to_the_top_eV": -0.01, "rev-vdW-DF2_prefactor_over_the_top_at_300_°C_per_s": "1.7e+12", "log10_rate_constant_per_s": {"rev-vdW-DF2": [6.5, 7.5, 8.2], "r²SCAN+rVV10": [6.0, 7.1, 7.9], "optB88-vdW": [5.8, 6.9, 7.7], "RPBE": [2.1, 3.9, 5.1], "range": [4.4, 3.6, 3.1], "range_without_RPBE": [0.7, 0.6, 0.5]}}}, "in_rev-vdW-DF2": {"apart": {"WOI*": "W to 4 W; I to 1 W; O to 1 W", "WI*": "W to 4 W", "O*": "O to 3 W"}, "along_the_path": {"before": {"eV_against_the_top_on_the_structures_mesh": -0.12, "parting_W1–O3_Å": 2.08, "bonded": "W to 4 W; I to 2 W; O to 3 W"}, "top": {"eV_against_the_top_on_the_structures_mesh": 0.0, "parting_W1–O3_Å": 2.55, "bonded": "W to 3 W; I to 3 W; O to 3 W"}, "after": {"eV_against_the_top_on_the_structures_mesh": -0.84, "parting_W1–O3_Å": 3.6, "bonded": "W to 4 W; I to 3 W; O to 3 W"}}, "at_the_top": {"bonds_to_the_slab_Å": {"W1–W(s)": [2.46, 2.5, 2.68], "I2–W(s)": [2.91, 2.94, 3.18], "O3–W(s)": [2.1, 2.12, 2.16]}, "own_bonds_Å": {"W1–I2": 2.82}, "bader_charge_e": -1.33, "bader_charges_e": {"W1": 0.18, "I2": -0.36, "O3": -1.14}, "work_function_eV": {"clean": 5.02, "with_it": 4.37}, "d_band_centre_of_the_bonded_atoms_when_clean_eV": 0.0, "largest_move_of_a_slab_atom_Å": 0.13, "wavenumbers_cm-1": "38i 59 83 108 131 180 258 327 432", "structure_Å": "W1 0.00 0.00 1.90; I2 -2.75 -0.11 2.53; O3 2.48 -0.23 1.36; W(s) -1.58 -1.19 0.09; W(s) 1.11 -1.24 0.03; W(s) 0.12 1.53 -0.02; W(s) -2.61 1.47 0.06; W(s) -4.42 -1.14 0.03; W(s) 3.87 -1.19 0.06; W(s) 2.86 1.41 0.09"}}, "doubts": ["Some of these results are doubtful; see the notes after them."], "notes_on_the_results": {"doubts": ["WI* has a pose 0.33 eV lower in rev-vdW-DF2 that counts as broken, though its W–I distance is only 3.58 Å, so its energy depends on where a bond is taken to end.", "The minimum just after the top lies 0.29 eV below the products apart, so the way back from there is that much higher."]}, "run_times": ["a search for a fragment's poses with the learned potential PET-MAD (67 atoms): 204 s on 16 vCPUs (Intel Xeon).", "a search for a step's saddles with the learned potential PET-MAD (67 atoms): 967 s on 16 vCPUs (Intel Xeon).", "rev-vdW-DF2 search for a saddle and its ends in our DFT code, with the learned potential PET-MAD choosing the steps (67 atoms): 3,368 s on 16 vCPUs (Intel Xeon).", "rev-vdW-DF2 relaxation of a slab in our DFT code (64 atoms): 78 s on 16 vCPUs (Intel Xeon).", "rev-vdW-DF2 single point on a slab in our DFT code, with a search for lower electronic states, 3 runs (64 to 67 atoms): 122 to 437 s each on 16 vCPUs (AMD EPYC, Intel Xeon).", "r²SCAN+rVV10 single point on a slab in our DFT code, with a search for lower electronic states, 2 runs (64 to 67 atoms): 151 to 218 s each on 16 vCPUs (AMD EPYC, Intel Xeon).", "optB88-vdW single point on a slab in our DFT code, with a search for lower electronic states, 2 runs (64 to 67 atoms): 45 to 114 s each on 16 vCPUs (AMD EPYC, Intel Xeon).", "RPBE single point on a slab in our DFT code, with a search for lower electronic states, 2 runs (64 to 67 atoms): 29 to 37 s each on 16 vCPUs (AMD EPYC).", "searches for saddles and their ends with a learned potential, and not DFT (67 atoms): 13 s on one shared H100.", "rev-vdW-DF2 force constants of an adsorbate by finite differences in our DFT code (67 atoms): 2,435 s on 16 vCPUs (Intel Xeon)."]}